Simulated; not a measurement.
{"formula": "Sr2ZrTiO6", "space_group": "I4/m", "property": "effective masses", "method": {"name": "r²SCAN without spin–orbit coupling or phonons, as the bare bands' conductivity masses, averaged over each edge's carriers at 300 K", "program": "The DFT code and BoltzTraP2 26.3.1", "known_error": "In our tests against HSE06 with spin–orbit coupling, r²SCAN's mean masses were 8% off for the electrons of 12 semiconductors and 13% off for the holes of nine, which were mostly too light."}, "notes": ["A carrier's mass is the harmonic mean over directions.", "The distance to the next band is the least at one k-point, among the states within 0.1 eV of the edge.", "Coordinates of k are in the reciprocal axes of the conventional cell.", "The remaining notes are on the crystal's structure and ground state.", "In a wide-gap oxide of Ti, V, Nb, Ta, Mo or W, the gap in r²SCAN is typically 0 to 15% below the measured edge of absorption, by our tests."], "values": {"electron_mass_mₑ": 0.86, "electron_masses_by_direction_mₑ": {"in the ab plane": 1.1, "along c": 0.57}, "electron_density_of_states_mass_mₑ": 2.7, "effective_density_of_conduction_states_at_300_K_per_cm3": 1.1e+20, "conduction_bottom_at": "Γ", "distance_to_the_next_conduction_band_eV": 0.0, "hole_mass_mₑ": 2.1, "hole_masses_by_direction_mₑ": {"in the ab plane": 3.0, "along c": 1.3}, "hole_density_of_states_mass_mₑ": 7.9, "effective_density_of_valence_states_at_300_K_per_cm3": 5.5e+20, "valence_top_at": "near k = (0.28, 0.28, 0)", "distance_to_the_next_valence_band_eV": 0.0}, "structure": {"cell": {"a": 5.642, "c": 8.105}, "sites": [["Sr", "4d", 0, 0.5, 0.25], ["Zr", "2a", 0, 0, 0], ["Ti", "2b", 0, 0, 0.5], ["O", "4e", 0, 0, 0.2571], ["O", "8h", 0.2148, 0.3005, 0]], "relaxed_in": "r²SCAN", "starting_structure": "a calculated one from the Materials Project"}, "ground_state": {"method": "r²SCAN", "program": "dft", "energy_above_hull_meV_per_atom": 14, "magnetic_order": "none"}, "notes_on_the_results": {"notes": ["Two bands meet at the conduction bottom."]}, "run_times": {"this_property": ["r²SCAN single point with band energies, 2 runs (10 atoms, 4×4×4 k-mesh): 10 s (bands at 67 k-points) and 14 s (bands at 130 k-points) on 4 vCPUs (AMD EPYC).", "r²SCAN single point with band energies, 4 runs (10 atoms, 4×4×4 k-mesh): from 7 s to 10 s (both of those: bands at 320 k-points) on 16 vCPUs (AMD EPYC), summing to 35 s.", "BoltzTraP2, band interpolation and Boltzmann transport (10 atoms, 9 bands, 708 irreducible k-points): 38 s on 4 vCPUs (AMD EPYC).", "Together these used 13 vCPU-minutes."]}}